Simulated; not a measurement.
{"property": "hyperfine couplings of a paramagnetic defect, as ESR and ENDOR would see them", "host": "hexagonal La₂O₃", "formula": "La2O3", "defect": "an interstitial H next to an interstitial O", "symbol": "H_i–O_i", "charge": 0, "spin_S": "1/2", "method": "Every coupling is calculated by DFT, and not measured, in the plane-wave PAW program VASP 6.6.1 (a patched build), with the tensors as in Szász, Hornos, Marsman and Gali (Phys. Rev. B 88, 075202). Each is under its method's name: the screened hybrid HSE06; DD-PBE0, an unscreened hybrid with a share of 1/ε∞ = 0.225 of exact exchange (with ε∞ from r²SCAN in our DFT code); the meta-GGA r²SCAN; or the GGA PBEsol. With less exact exchange a trapped carrier tends to spread further. The cell has 120 sites, on r²SCAN's lattice from our DFT code, with the Γ point alone, a cutoff of 400 eV and the PAW files H, La_GW and O. The starting structure and the spin came from an earlier search over sites, shapes and spins, in r²SCAN and HSE06 in our DFT code. HSE06 relaxed it at that spin, aiming at forces under 0.05 eV/Å. Each method was then made self-consistent at that one structure and spin, from HSE06's orbitals. The contact term includes VASP's perturbative term for the core's polarisation at O, which VASP finds with a GGA's potential in every method. It leaves out the frozen core's polarisation at La. No quadrupole coupling is given for La, as the field gradient there depends too much on the PAW file or on spin–orbit coupling. The calculation is scalar-relativistic, with no spin–orbit coupling, and so has no g shift and no orbital term. It has no vibrations either. Nuclear spins, moments and abundances are from EasySpin's table, after Stone (IAEA INDC(NDS)-0658 and 0650).", "lab_check": "For nuclei other than transition-metal guests' own, the method passed its check against 73 measured couplings of 45 centres: HSE06's median error in a coupling's size was 7%, with 65 within 30%. DD-PBE0's was 7%, r²SCAN's 10% and PBEsol's 19%. HSE06's median error in 16 measured quadrupole couplings' sizes was 8%, and 58 of 71 centres had the point group of their source's model. Signs weren't checked, and many of the measured values were read from abstracts or from others' tables. Another 8 measured centres have no finished calculation.", "known_error": "In tests in HSE06 on a few centres, the largest coupling of the atom with the most spin changed by up to 7% in a cell twice as large (5 centres, in SiC, AlN, Si₃N₄ and HfO₂), by up to 3% with a higher cutoff and finer grids (9 centres), and by under 1% when relaxed further (10). In the first two of those tests, weaker couplings changed by up to 11% and 6%. All of those were at the Γ point. For five more centres in smaller cells of InGaZnO₄, In₂O₃ and ZnO, three of them at a mean-value point, the higher cutoff and finer grids changed none by over 4%. In narrower gaps the spin reaches further, and the errors are larger: for Se⁺ in Si, in PBEsol, 512 sites on a mesh changed the nearest Si's coupling by about 20%, and a weaker one by over a factor of two. Each PAW file was tested on a few small radicals or free ions, against all-electron X2C in PySCF in the same functional, with the coupling's operator by our own code. Each isotope below has VASP's error in a for the worst test with s-like spin, and for the worst with pure p or d spin, whose a comes from polarisation alone, where there was such a test. Those errors are percentages of the all-electron HSE06 value, and a positive one lies on the side away from zero. With p or d spin, much of r²SCAN's and PBEsol's difference from HSE06 in a is this error in the core's treatment, so b and the atoms' spins compare the functionals more fairly. The field gradients weren't tested in that way. Quadrupole couplings of B, Zn, Ga, Ge and In may be somewhat off. Searching 61 defects again, with three times the random moves, found a lower state at 7 of their 183 stable charges (4%).", "definitions": "Couplings are for H = S·A·I, with the state's whole spin S, and include the sign of the isotope's magnetic moment. The isotropic part a is the contact term. The axial part b is half of the dipolar principal value of largest size, so an axial tensor has a + 2b along its axis and a − b across it. At g = 2, 28.0 MHz splits a line by 1 mT. Vzz is the electric field gradient's principal value of largest size, and η is |Vxx − Vyy|/|Vzz|. In the methods other than HSE06, b and Vzz are from the principal values whose axes lie nearest to HSE06's. An atom's spin is the net spin, in electrons, of all the space that is nearer to it than to any other atom, so a vacancy's is shared among its neighbours. The parts by angular momentum are those within its PAW sphere, which misses much of a diffuse orbital and can take in some of a neighbour's. Places are in Å from the defect's middle. They and the axes are in the Cartesian frame of the primitive cell below. A small v is a vacancy.", "notes": ["In the search this charge was never the lowest, at any Fermi level in the gap, so it would be seen only out of equilibrium, as after light or irradiation."], "structure_in_HSE06": {"in_words": "One O lies between the sites, with 1 H at 1.47 Å, 2 O at 2.02 to 2.47 Å and 4 La at 2.30 to 3.02 Å. One H lies on a 6-fold site of O, with 1 O at 1.00 Å. Those two atoms are 1.47 Å apart.", "atoms_as_element_x_y_z_spin": ["O 0.00 -0.71 0.19 0.42", "H 0.00 0.71 -0.19 0.01", "O 0.00 1.65 -0.51 0.02", "O 0.00 -1.36 2.09 0.50", "La 0.00 -1.43 -2.00 0.02", "La -2.09 -0.16 1.28 -0.01", "La 2.09 -0.16 1.28 -0.01", "O -2.16 -2.65 -0.39 0.00", "O 2.16 -2.65 -0.39 0.00", "La -1.98 2.17 -1.93 0.00", "La 1.98 2.17 -1.93 0.00", "La 0.00 3.36 1.25 0.00", "La 0.00 -3.57 1.18 -0.01", "O -1.92 -0.15 -2.50 0.00", "O 1.92 -0.15 -2.50 0.00", "O -1.94 2.10 1.88 0.00", "O 1.94 2.10 1.88 0.00", "O 0.00 3.32 -2.65 0.00"]}, "spin_on_all_atoms_by_element": {"HSE06": {"H": 0.01, "La": 0.01, "O": 0.97}, "DD-PBE0": {"H": 0.01, "La": 0.02, "O": 0.97}, "r²SCAN": {"H": 0.01, "La": 0.02, "O": 0.96}, "PBEsol": {"H": 0.02, "La": 0.04, "O": 0.95}}, "isotopes": {"¹⁷O": {"I": "5/2", "γ/2π_MHz/T": -5.774, "Q_barn": -0.0256, "natural_abundance_percent": 0.038, "tests_on_radicals": {"with s-like spin": {"all_electron_a_in_HSE06_MHz": -275, "VASP's_error_percent": {"HSE06": 3, "r²SCAN": 15, "PBEsol": 6}}, "with pure p spin": {"all_electron_a_in_HSE06_MHz": -58.8, "VASP's_error_percent": {"HSE06": 5, "r²SCAN": 69, "PBEsol": 19}}, "VASP's_error_in_b_in_HSE06_percent": 2}}, "¹H": {"I": "1/2", "γ/2π_MHz/T": 42.577, "natural_abundance_percent": 99.9885, "tests_on_radicals": {"with s-like spin": {"all_electron_a_in_HSE06_MHz": 1440, "VASP's_error_percent": {"HSE06": 0, "r²SCAN": 1, "PBEsol": 0}}}}, "¹³⁹La": {"I": "7/2", "γ/2π_MHz/T": 6.061, "Q_barn": 0.2, "natural_abundance_percent": 99.91, "tests_on_radicals": {"with pure d spin": "none", "with s-like spin": {"all_electron_a_in_HSE06_MHz": 2920, "VASP's_error_percent": {"HSE06": -8, "r²SCAN": -11, "PBEsol": -17}}, "VASP's_error_in_b_in_HSE06_percent": -2}}}, "about_the_shells": "No symmetry was imposed on the runs. The approximate point group has those of the crystal's operations that keep the nearby atoms within 0.07 Å (0.2 Å in a flexible network, if its bonds match), and the main spins and their couplings within 15%, in HSE06 or on a mesh if one was run. Spins and tensors are averaged over it, since the supercell and its k-point often have less symmetry than the defect. Where they split like nuclei by more than that, the group found is too low. A shell is the nuclei of one element that lie about as far from the defect's middle and whose principal values match within about 5% of the largest, by symmetry or by chance. Its values are their mean, and its place, neighbours and axis are those of one of them. Only the defect's own atoms, those with the most spin and the most strongly coupled are given, and none that lies nearly as close to the defect's image in the next cell. The values are for one frozen structure, whose spin can be gathered on fewer atoms than ESR finds. A real centre that hops or tunnels between like distortions shows their average, and one on another of the host's sites may differ.", "approximate_point_group": "Cs", "shells": [{"nucleus": "¹⁷O", "count": 1, "role": "the defect's own", "place_Å": "0.00 -0.71 0.19", "from_the_nearest_atom_with_the_most_spin_Å": 2.02, "neighbours": "1 H at 1.47 Å and 4 La at 2.30 to 3.02 Å", "spin_on_each_atom": {"HSE06": 0.422, "DD-PBE0": 0.421, "r²SCAN": 0.415, "PBEsol": 0.396}, "spin_in_its_sphere_in_HSE06": {"s": 0.015, "p": 0.375}, "isotropic_a_MHz": {"HSE06": -105, "DD-PBE0": -102, "r²SCAN": -121, "PBEsol": -80.5}, "core's_part_of_a_in_HSE06_MHz": 61.0, "axial_b_MHz": {"HSE06": -71.1, "DD-PBE0": -70.9, "r²SCAN": -69.8, "PBEsol": -64.4}, "principal_values_in_HSE06_MHz": [-248, -34.3, -34.2], "axis_of_b_in_HSE06": "0.00 -0.35 0.94", "quadrupole_coupling_eQVzz/h_MHz": {"HSE06": -6.95, "DD-PBE0": -6.93, "r²SCAN": -6.73, "PBEsol": -6.27}, "η_in_HSE06": 0.03}, {"nucleus": "¹H", "count": 1, "role": "the defect's own", "place_Å": "0.00 0.71 -0.19", "from_the_nearest_atom_with_the_most_spin_Å": 3.08, "neighbours": "1 O at 1.00 Å and 3 La at 2.70 to 2.81 Å", "spin_on_each_atom": {"HSE06": 0.013, "DD-PBE0": 0.013, "r²SCAN": 0.013, "PBEsol": 0.016}, "spin_in_its_sphere_in_HSE06": {"s": -0.002, "p": 0.003}, "isotropic_a_MHz": {"HSE06": -9.01, "DD-PBE0": -8.81, "r²SCAN": -7.87, "PBEsol": -5.27}, "axial_b_MHz": {"HSE06": 14.1, "DD-PBE0": 14.0, "r²SCAN": 14.0, "PBEsol": 13.4}, "principal_values_in_HSE06_MHz": [-25.1, -21.0, 19.1], "axis_of_b_in_HSE06": "0.00 0.99 -0.16"}, {"nucleus": "¹⁷O", "count": 1, "role": "the one with the most spin in HSE06", "place_Å": "0.00 -1.36 2.09", "neighbours": "1 O at 2.02 Å and 4 La at 2.32 to 2.54 Å", "spin_on_each_atom": {"HSE06": 0.501, "DD-PBE0": 0.497, "r²SCAN": 0.482, "PBEsol": 0.453}, "spin_in_its_sphere_in_HSE06": {"s": 0.015, "p": 0.434}, "isotropic_a_MHz": {"HSE06": -101, "DD-PBE0": -97.4, "r²SCAN": -120, "PBEsol": -76.3}, "core's_part_of_a_in_HSE06_MHz": 70.6, "axial_b_MHz": {"HSE06": -81.0, "DD-PBE0": -80.5, "r²SCAN": -78.1, "PBEsol": -70.9}, "principal_values_in_HSE06_MHz": [-263, -20.1, -19.2], "axis_of_b_in_HSE06": "0.00 -0.35 0.94", "quadrupole_coupling_eQVzz/h_MHz": {"HSE06": -7.59, "DD-PBE0": -7.51, "r²SCAN": -7.05, "PBEsol": -6.39}, "η_in_HSE06": 0.14}, {"nucleus": "¹³⁹La", "count": 1, "place_Å": "0.00 -1.27 4.41", "from_the_nearest_atom_with_the_most_spin_Å": 2.32, "neighbours": "7 O at 2.32 to 2.68 Å", "spin_on_each_atom": {"HSE06": 0.026, "DD-PBE0": 0.027, "r²SCAN": 0.028, "PBEsol": 0.031}, "spin_in_its_sphere_in_HSE06": {"s": 0.003, "p": 0.008, "d": 0.012, "f": 0.004}, "isotropic_a_MHz": {"HSE06": 168, "DD-PBE0": 167, "r²SCAN": 176, "PBEsol": 152}, "axial_b_MHz": {"HSE06": 20.7, "DD-PBE0": 20.8, "r²SCAN": 21.0, "PBEsol": 22.5}, "principal_values_in_HSE06_MHz": [209, 147, 147], "axis_of_b_in_HSE06": "0.00 0.12 0.99"}, {"nucleus": "¹³⁹La", "count": 1, "place_Å": "0.00 -1.43 -2.00", "from_the_nearest_atom_with_the_most_spin_Å": 4.1, "neighbours": "7 O at 2.29 to 2.96 Å and 1 H at 2.81 Å", "spin_on_each_atom": {"HSE06": 0.017, "DD-PBE0": 0.018, "r²SCAN": 0.019, "PBEsol": 0.023}, "spin_in_its_sphere_in_HSE06": {"s": 0.002, "p": 0.009, "d": 0.005, "f": 0.003}, "isotropic_a_MHz": {"HSE06": 66.6, "DD-PBE0": 66.4, "r²SCAN": 78.8, "PBEsol": 58.1}, "axial_b_MHz": {"HSE06": 23.5, "DD-PBE0": 23.8, "r²SCAN": 26.0, "PBEsol": 28.8}, "principal_values_in_HSE06_MHz": [114, 43.2, 43.1], "axis_of_b_in_HSE06": "0.00 0.62 0.78"}, {"nucleus": "¹³⁹La", "count": 2, "place_Å": "-2.09 -0.16 1.28", "from_the_nearest_atom_with_the_most_spin_Å": 2.54, "neighbours": "7 O at 2.30 to 3.00 Å and 1 H at 2.70 Å", "spin_on_each_atom": {"HSE06": -0.009, "DD-PBE0": -0.009, "r²SCAN": -0.008, "PBEsol": -0.006}, "spin_in_its_sphere_in_HSE06": {"p": -0.001, "d": -0.005, "f": -0.001}, "isotropic_a_MHz": {"HSE06": -24.8, "DD-PBE0": -23.8, "r²SCAN": -24.0, "PBEsol": -18.1}, "axial_b_MHz": {"HSE06": -0.87, "DD-PBE0": -0.83, "r²SCAN": -0.76, "PBEsol": -0.43}, "principal_values_in_HSE06_MHz": [-26.5, -24.5, -23.3], "axis_of_b_in_HSE06": "0.80 -0.33 0.51"}, {"nucleus": "¹³⁹La", "count": 1, "place_Å": "0.00 -3.57 1.18", "from_the_nearest_atom_with_the_most_spin_Å": 2.39, "neighbours": "8 O at 2.34 to 3.02 Å", "spin_on_each_atom": {"HSE06": -0.009, "DD-PBE0": -0.009, "r²SCAN": -0.009, "PBEsol": -0.007}, "spin_in_its_sphere_in_HSE06": {"p": -0.001, "d": -0.005, "f": -0.001}, "isotropic_a_MHz": {"HSE06": -19.9, "DD-PBE0": -19.1, "r²SCAN": -19.6, "PBEsol": -14.9}, "axial_b_MHz": {"HSE06": -0.46, "DD-PBE0": -0.45, "r²SCAN": -0.47, "PBEsol": -0.25}, "principal_values_in_HSE06_MHz": [-20.8, -19.5, -19.3], "axis_of_b_in_HSE06": "0.00 1.00 -0.07"}, {"nucleus": "¹⁷O", "count": 1, "place_Å": "0.00 -3.55 3.67", "from_the_nearest_atom_with_the_most_spin_Å": 2.7, "neighbours": "4 La at 2.35 to 2.50 Å", "spin_on_each_atom": {"HSE06": 0.015, "DD-PBE0": 0.015, "r²SCAN": 0.019, "PBEsol": 0.025}, "spin_in_its_sphere_in_HSE06": {"p": 0.013}, "isotropic_a_MHz": {"HSE06": -2.41, "DD-PBE0": -2.33, "r²SCAN": -3.42, "PBEsol": -1.72}, "core's_part_of_a_in_HSE06_MHz": 2.22, "axial_b_MHz": {"HSE06": -2.86, "DD-PBE0": -2.9, "r²SCAN": -3.4, "PBEsol": -4.03}, "principal_values_in_HSE06_MHz": [-8.14, 0.61, 0.28], "axis_of_b_in_HSE06": "0.00 -0.48 0.88", "quadrupole_coupling_eQVzz/h_MHz": {"HSE06": -1.0, "DD-PBE0": -1.0, "r²SCAN": -0.99, "PBEsol": -1.11}, "η_in_HSE06": 0.09}], "agreement_between_methods": {"about": "Each is against HSE06. The overlap is 1 − Σ|s − s′|/Σ(|s| + |s′|) over all atoms, and is 1 where their spins are the same. The counts and the mean are over the shells above that have a principal value of 5 MHz or more in HSE06, and the mean is of the changes' sizes, in the principal value whose axis lies nearest to that of HSE06's largest. DD-PBE0 has nearly HSE06's share of exact exchange in this host, so their agreement is little test.", "DD-PBE0": {"overlap_of_the_atoms'_spins": 1.0, "shells_with_the_same_sign_of_a": "8 of 8", "same_strongest_shell": true, "mean_change_in_the_largest_principal_value_percent": 2}, "r²SCAN": {"overlap_of_the_atoms'_spins": 0.97, "shells_with_the_same_sign_of_a": "8 of 8", "same_strongest_shell": true, "mean_change_in_the_largest_principal_value_percent": 8}, "PBEsol": {"overlap_of_the_atoms'_spins": 0.93, "shells_with_the_same_sign_of_a": "8 of 8", "same_strongest_shell": true, "mean_change_in_the_largest_principal_value_percent": 17}}, "host_crystal": {"space_group": "P-3m1", "primitive_cell_Å": ["3.9352 0.0000 0.0000", "-1.9676 3.4080 0.0000", "0.0000 0.0000 6.1270"], "supercell_matrix": [[2, 4, 0], [2, -2, 0], [-1, -2, -2]], "nearest_image_Å": 13.6}, "run_times": ["a rough start in PBEsol or PBEsol+U, an HSE06 relaxation, and the couplings in HSE06 and then in the three other methods, in VASP (122 atoms): 14,255 s on 16 vCPUs (AMD EPYC)."]}